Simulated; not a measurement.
{"formula": "La3Ga4Si2", "space_group": "C2/m", "property": "optical response and colour of a metal", "method": {"name": "r²SCAN", "program": "dft", "known_error": "In our tests on 21 metals, its reflectance near 633 nm missed the measured one by 4 percentage points in the median, but by 19 to 28 in copper, TiN and AuAl₂, and in an earlier test by 38 in VN."}, "notes": ["The spectrum is that of independent particles, without local fields or spin–orbit coupling. The free electrons' damping isn't calculated, but taken as 0.1 eV. The transitions between bands are smeared by 0.1 eV, and their lifetimes, which would smooth peaks and dips, are left out.", "A reflectance is a flat surface's at normal incidence, and the colour is that of its mirror reflection in daylight. They and ε are means over polarisations. The film is free-standing and has that mean ε, and the sunlight is AM1.5G. The sphere is far smaller than the wavelength, and a value for a range is a mean over photon energy. The dip is the lowest clear local minimum from 390 to 750 nm, and its place is only rough.", "r²SCAN misplaces the f levels of La, so the transitions from or to them are unreliable.", "The lowest plasmon is taken as the first energy at which ε₁ rises through zero with an ε₂ under 2, or under 5 if that zero is sharp. The strongest peak of energy loss can lie far higher. Over 8 eV ε₁ often grazes zero, so the plasmon can be many eV wide, and another zero could have counted. Its energy hasn't been tested against measurement."], "values": {"unscreened_plasma_energy_of_free_electrons_eV": 3.35, "least_unscreened_plasma_energy_over_polarisations_eV": 2.71, "polarisation_of_plasmon_and_onset": "in the direction in which the crystal conducts best", "lowest_plasmon_eV": 13.71, "interband_onset_eV": null, "reflectance_percent": {"450 nm": 42, "550 nm": 46, "633 nm": 55, "650 nm": 57}, "permittivity_at_633_nm": {"ε1": -2.4, "ε2": 18}, "dip_in_reflectance": {"wavelength_nm": 490, "reflectance_percent": 41}, "interband_ε2": {"0.5 eV": 13, "0.75 eV": 16, "1 eV": 22, "1.25 eV": 28, "1.5 eV": 33, "2 eV": 17, "3 eV": 16, "5 eV": 8.0}, "plasmonic_quality_−ε1/ε2_at_633_nm": 0.13, "colour_CIELAB": {"L*": 74, "a*": 7, "b*": 6, "C*": 9}, "sunlight_absorbed_by_an_opaque_piece_percent": 48, "daylight_through_a_10_nm_film_percent": 31, "width_of_hyperbolic_range_eV": 0.0, "absorption_of_a_small_sphere_in_water_um2_per_um3": {"400 to 700 nm": 15, "700 to 1350 nm": 4.1}, "mean_interband_ε2_from_800_to_2500_nm": 23}, "structure": {"cell": {"a": 11.555, "b": 4.207, "c": 8.548, "beta": 97.33}, "sites": [["La", "2a", 0, 0, 0], ["La", "4i", 0.3323, 0, 0.335], ["Ga", "4i", 0.0517, 0, 0.3839], ["Ga", "4i", 0.2762, 0, 0.9429], ["Si", "4i", 0.3873, 0, 0.7217]], "relaxed_in": "r²SCAN", "starting_structure": "a calculated one from the Alexandria database"}, "ground_state": {"method": "r²SCAN", "program": "dft", "energy_above_hull_meV_per_atom": 0, "magnetic_order": "none"}, "notes_on_the_results": {"notes": ["The free electrons' plasma energy is 3.35 eV (3.7 along b, 3.6 at 30° from c and 2.7 at 37° from a). The plasmon is given for light polarised in the direction in which the crystal conducts best. That polarisation's ε₁ first rises through zero at 0.66 eV, but with an ε₂ of 19 that is too damped to count as a plasmon. The lowest zero that is sharp, or has little loss, is the plasmon at 13.71 eV.", "Up to 8 eV, the mean ε₂ of the transitions between bands has local peaks of 33 at 1.4 eV and 16 at 3.1 eV. For light polarised in the direction in which the crystal conducts best, the ε₂ of the transitions between bands is already over 1 at 0.3 eV, the lowest energy that is looked at, so no onset is given. A clear window, in which it stays under 1 just above the plasmon, is looked for only where the plasmon lies under 5 eV.", "At 633 nm, depending on the polarisation, the reflectance runs from 53 to 57%, a contrast of 5 points by the unrounded values.", "The absorption of a small sphere of it in water has no strong, clear peak between 0.5 and 5 eV, but rises to 62 μm² per μm³ by 5 eV. The sphere's plasmon needs ε₁ near −3.5 and a small ε₂.", "From 4.24 eV to 5.50 eV, ε₁ is negative for one polarisation and positive for another, and that is the widest of several such stretches. But to count as hyperbolic it has to be larger in size than ε₂ in both, and no such range is 0.05 eV wide. Within that stretch it comes nearest at 5.12 eV, where ε is −3.0 + 7.2i along b and 1.5 + 8.9i at 41° from a."]}, "run_times": {"this_property": ["r²SCAN single point with independent-particle optics (9 atoms, 300 k-points, 142 bands, k·p interpolation between the k-points): 2.7 min on 4 vCPUs (AMD EPYC)."]}}